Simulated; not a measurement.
{"formula": "Ni3Pt12Zn", "space_group": "P4/mmm", "property": "orbital make-up of the electronic states", "method": {"name": "r²SCAN, with Löwdin's projections of the states", "program": "our DFT code", "known_error": "In our tests on 61 crystals, our DFT code and VASP agreed within 0.05 eV on a centre and 1 point on a share nine times in ten, but another choice of orbitals often changes a share by 10 to 60% of itself, and typically moves a centre by 0.1 eV, or by 0.3 for an early metal's d and 0.7 for a metal's p."}, "notes": ["Our DFT code projects the states on free atoms' orbitals, made orthogonal by Löwdin's method, and our own script averages over energy, so counts and shares are approximate.", "A shell's centre is the mean energy of the middle 80% of its filled states, over all its element's atoms, and its marks are the means around their 10% and 90% points. Its count includes its share of the bonds, so a formally empty shell has one too.", "In our tests against measurement (in arXiv:1505.05245 and arXiv:2007.11150), r²SCAN put the d states of Zn and Cd 1.6 to 3.2 eV too high.", "Energies are from the Fermi level, and states are counted down to −12 eV, or −17 for Zn 3d. A shell may have gaps between its marks, so its centre is a mean and needn't be a level. Weight in a distant band can pull a mark far out, and the centre too.", "Densities of states are of both spins, and are converged to about 5%, except beside narrow peaks and in dips. Those at the Fermi level are averaged over about 0.1 eV, so beside a steep edge they take in its tail.", "The rest of the states lies in shells that aren't named, such as most elements' outer s, or in no orbital, as between the atoms. Most metals' empty p shells aren't projected on, so their neighbours' counts and shares take in part of that weight.", "These states are calculated without spin–orbit coupling, which would split Pt 5d.", "The remaining notes are on the crystal's structure and ground state.", "r²SCAN can give a metal moments that are too large, or that the real one lacks, and can choose the wrong order."], "structure": {"cell": {"a": 3.862, "c": 15.448}, "sites": [["Ni", "1a", 0, 0, 0], ["Ni", "2g", 0, 0, 0.248], ["Pt", "1c", 0.5, 0.5, 0], ["Pt", "1d", 0.5, 0.5, 0.5], ["Pt", "2h", 0.5, 0.5, 0.2486], ["Pt", "4i", 0, 0.5, 0.1242], ["Pt", "4i", 0, 0.5, 0.3726], ["Zn", "1b", 0, 0, 0.5]], "relaxed_in": "r²SCAN", "starting_structure": "a calculated one from the Alexandria database"}, "values": {"filled_shells": {"Ni 3d": {"electrons_per_atom": 8.7, "centre_eV": -1.99, "lower_mark_eV": -4.2, "upper_mark_eV": -0.5}, "Pt 5d": {"electrons_per_atom": 9.0, "centre_eV": -3.58, "lower_mark_eV": -6.2, "upper_mark_eV": -0.9}, "Zn 3d": {"electrons_per_atom": 10.0, "centre_eV": -7.25, "lower_mark_eV": -7.6, "upper_mark_eV": -5.9}}, "states_at_the_fermi_level_per_eV_per_atom": 1.18, "mean_states_per_eV_per_atom_in_ranges_from_the_fermi_level": {"−1.5 to 0 eV": 1.31, "−0.3 to 0 eV": 1.01, "0 to 0.3 eV": 1.2, "0 to 1.5 eV": 0.57}, "shares_at_the_fermi_level_percent": {"Pt 5d": 63, "Ni 3d": 30, "the rest": 7}, "states_at_the_fermi_level_per_eV_per_atom_of_its_element": {"Ni 3d": 1.9, "Pt 5d": 1.0, "Zn 3d": 0.01}}, "ground_state": {"method": "r²SCAN", "program": "our DFT code", "energy_above_hull_meV_per_atom": 15, "magnetic_order": "antiferromagnetic"}, "notes_on_the_results": {"notes": ["Within 1.5 eV of the Fermi level the density of states, per eV and atom and averaged over about 0.1 eV, is highest (1.64) at −1.45 eV. Within 1.5 eV of the Fermi level it is lowest (0.15) at the upper end of that range."]}, "run_times": {"this_property": ["Our DFT code, r²SCAN single point with density of states (32 atoms, 7×7×7 k-mesh, 12×12×12 k-mesh for the density of states, spin-polarised): 7.5 min on 16 vCPUs (Intel Xeon)."]}}